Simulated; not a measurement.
{"formula": "Hf2Zn2Al", "space_group": "P4/mbm", "property": "optical response and colour of a metal", "method": {"name": "r²SCAN", "program": "dft", "known_error": "In our tests on 21 metals, its reflectance near 633 nm missed the measured one by 4 percentage points in the median, but by 19 to 28 in copper, TiN and AuAl₂, and in an earlier test by 38 in VN."}, "notes": ["The spectrum is that of independent particles, without local fields or spin–orbit coupling. The free electrons' damping isn't calculated, but taken as 0.1 eV. The transitions between bands are smeared by 0.1 eV, and their lifetimes, which would smooth peaks and dips, are left out.", "A reflectance is a flat surface's at normal incidence, and the colour is that of its mirror reflection in daylight. They and ε are means over polarisations. The film is free-standing and has that mean ε, and the sunlight is AM1.5G. The sphere is far smaller than the wavelength, and a value for a range is a mean over photon energy.", "The lowest plasmon is taken as the first energy at which ε₁ rises through zero with an ε₂ under 2, or under 5 if that zero is sharp. The strongest peak of energy loss can lie far higher. Over 8 eV ε₁ often grazes zero, so the plasmon can be many eV wide, and another zero could have counted. Its energy hasn't been tested against measurement."], "values": {"unscreened_plasma_energy_of_free_electrons_eV": 3.49, "least_unscreened_plasma_energy_over_polarisations_eV": 3.26, "polarisation_of_plasmon_and_onset": "along c", "lowest_plasmon_eV": 15.91, "interband_onset_eV": null, "reflectance_percent": {"450 nm": 54, "550 nm": 52, "633 nm": 55, "650 nm": 57}, "permittivity_at_633_nm": {"ε1": -1.1, "ε2": 21}, "interband_ε2": {"0.5 eV": 48, "0.75 eV": 23, "1 eV": 24, "1.25 eV": 31, "1.5 eV": 30, "2 eV": 20, "3 eV": 12, "5 eV": 9.4}, "plasmonic_quality_−ε1/ε2_at_633_nm": 0.05, "colour_CIELAB": {"L*": 78, "a*": 2, "b*": -1, "C*": 2}, "sunlight_absorbed_by_an_opaque_piece_percent": 44, "daylight_through_a_10_nm_film_percent": 23, "width_of_hyperbolic_range_eV": 0.0, "absorption_of_a_small_sphere_in_water_um2_per_um3": {"400 to 700 nm": 15, "700 to 1350 nm": 4.4}, "mean_interband_ε2_from_800_to_2500_nm": 29}, "structure": {"cell": {"a": 6.497, "c": 4.144}, "sites": [["Hf", "4g", 0.1694, 0.6694, 0], ["Zn", "4h", 0.3682, 0.8682, 0.5], ["Al", "2b", 0, 0, 0.5]], "relaxed_in": "r²SCAN", "starting_structure": "a calculated one from the Alexandria database"}, "ground_state": {"method": "r²SCAN", "program": "dft", "energy_above_hull_meV_per_atom": 33, "magnetic_order": "none"}, "notes_on_the_results": {"notes": ["The free electrons' plasma energy is 3.49 eV (3.3 across c and 3.9 along c). The plasmon is given for light polarised along c, where the crystal conducts best. That polarisation's ε₁ first rises through zero at 0.91 eV, but with an ε₂ of 18 that is too damped to count as a plasmon. The lowest zero that is sharp, or has little loss, is the plasmon at 15.91 eV.", "Up to 8 eV, the mean ε₂ of the transitions between bands has a local peak of 31 at 1.4 eV. For light polarised along c, the ε₂ of the transitions between bands is already over 1 at 0.3 eV, the lowest energy that is looked at, so no onset is given. A clear window, in which it stays under 1 just above the plasmon, is looked for only where the plasmon lies under 5 eV.", "At 633 nm, depending on the polarisation, it reflects 58% across c and 49% along c, a contrast of 9 points.", "The absorption of a small sphere of it in water has no strong, clear peak between 0.5 and 5 eV, but rises to 46 μm² per μm³ by 5 eV. The sphere's plasmon needs ε₁ near −3.5 and a small ε₂.", "From 1.99 eV to 4.35 eV, ε₁ is negative for one polarisation and positive for another, and that is the widest of several such stretches. But to count as hyperbolic it has to be larger in size than ε₂ in both, and no such range is 0.05 eV wide. Within that stretch it comes nearest at 2.63 eV, where ε is −4.8 + 18i across c and 4.0 + 15i along c."]}, "run_times": {"this_property": ["r²SCAN single point with independent-particle optics (10 atoms, 350 k-points, 175-point k-mesh for the optics, 154 bands, k·p interpolation between the k-points): 84 s on 4 vCPUs (Intel Xeon)."]}}